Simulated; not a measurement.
{"formula": "TiPt", "space_group": "Pmma", "property": "relaxed structure and ground state", "method": {"name": "r²SCAN", "program": "ABINIT 10.8.3", "in_general": "The crystal is relaxed with density functional theory in ABINIT, a plane-wave PAW code, using r²SCAN, a meta-GGA functional, with spin. DFT starts from a learned potential's guess (PET-MAD or PET-OMat) where that lies near the starting structure, and from the starting structure too where the guess goes far. A few collinear magnetic orders are tried wherever a moment survives, and the relaxation keeps the starting symmetry unless such an order lowers it. All this is at 0 K, for perfectly ordered crystals, without zero-point energy, spin–orbit coupling, a Hubbard U or long-range dispersion forces. ABINIT's PAW files are the JTH set, which was made with PBE."}, "caution": "Some of these results are doubtful; see the notes after them.", "structure": {"cell": {"a": 4.596, "b": 2.785, "c": 4.863}, "sites": [["Ti", "2e", 0.25, 0, 0.1996], ["Pt", "2f", 0.25, 0.5, 0.6873]], "relaxed_in": "r²SCAN", "starting_structure": "a calculated one from the Materials Project", "before_relaxation": {"space_group": "Pmma", "cell": {"a": 4.6, "b": 2.768, "c": 4.85}, "sites": [["Ti", "2e", 0.25, 0, 0.1988], ["Pt", "2f", 0.25, 0.5, 0.6878]]}}, "values": {"volume_Å3_per_atom": 15.56, "density_g_per_cm3": 12.96, "formation_energy_eV_per_atom": -1.005, "band_gap_eV": 0.0, "magnetic_order": "antiferromagnetic", "net_spin_moment_μB_per_formula_unit": 0.0, "largest_atomic_spin_moment_μB": 0.35}, "notes_on_the_results": {"notes": ["Relaxed TiPt: space group Pmma, 4 atoms in the primitive cell, 15.56 Å³ per atom, 12.96 g/cm³", "Neighbours: Ti has 8 Pt (4 at 2.74, 2 at 2.75 and 2 at 2.85 Å) and 4 Ti (2 at 2.79 and 2 at 3.01 Å) [anticuboctahedron]. Pt has 8 Ti (4 at 2.74, 2 at 2.75 and 2 at 2.85 Å) and 4 Pt (2 at 2.79 and 2 at 2.93 Å) [anticuboctahedron].", "Formation energy: −1.005 eV per atom, from ω-Ti (space group P6/mmm, lower in r²SCAN than its usual form) and fcc Pt (space group Fm-3m).", "Magnetism: undecided, since the lowest states are too close to rank with confidence. The results here are for one of them, which is antiferromagnetic, with no net moment. Spins are parallel out to 2.79 Å, and opposed in half of the Ti–Ti pairs at 3.01 Å and in half at 3.72 Å. The spins form alternating (101) layers, 3.3 Å apart. The moments within atomic spheres, whose radii are about 0.4 of each atom's shortest bond and so grow with it, are Ti ±0.35 μB.", "This is the lowest state found from 13 collinear starts. On the structure relaxed from parallel spins, rougher runs with fewer k-points give the states these energies in meV per Ti, by the share of Ti–Ti pairs that are opposed: this order (half at 3.01 Å, half at 3.72 Å and all at 4.86 Å), −36; none at 3.01 Å, all at 3.72 Å and all at 4.86 Å, −5.8; all at 3.01 Å, none at 3.72 Å and all at 4.86 Å, −3.6; parallel (0.2 μB on Ti), 0. With each relaxed and with the full k-points, this state lies 4.6 meV per Ti below parallel spins. The list leaves out further states, from +0.6 up.", "The list's differences are far larger than the final runs', so its states probably have other fillings of the orbitals, and those differences aren't couplings of the spins.", "Band gap (r²SCAN): none, so it is a metal. The density of states at the Fermi level, averaged over about 0.1 eV, is 0.73 per eV per atom."]}, "run_times": {"this_calculation": ["ABINIT, r²SCAN single point, 22 runs: from 57 s (4 atoms, 72 k-points, spin-polarised, light settings) to 17 min (8 atoms, 350 k-points, spin-polarised) on 16 vCPUs, summing to 2.2 h.", "The learned potential PET-OMat, finite-difference Hessian to precondition DFT's relaxation, 7 runs: from 7 s (4 atoms) to 12 s (8 atoms) on 4 vCPUs, summing to 67 s.", "ABINIT, r²SCAN relaxation, 9 runs (spin-polarised): from 6.0 min (4 atoms, 320 k-points, 3 steps) to 23 min (8 atoms, 350 k-points, 3 steps) on 16 vCPUs, summing to 2.2 h.", "ABINIT, r²SCAN single point with band energies (8 atoms, 350 k-points, bands at 262 k-points, spin-polarised): 17 min on 16 vCPUs (Intel Xeon).", "Together these used 75 vCPU-hours."]}}